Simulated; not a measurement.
{"subject": "AlN with Ge on 6.25% of the Al sites (3.0×10²¹ cm⁻³)", "series": ["Dopants on 6.25% of the Al sites of AlN (3.0×10²¹ cm⁻³)", "Ge on Al in AlN"], "host": {"name": "AlN", "space_group": "P6_3mc", "conventional_vectors_ang": {"a": [3.107, 0.0, 0.0], "b": [-1.554, 2.691, 0.0], "c": [0.0, 0.0, 4.979]}, "about": "Its lattice was relaxed beforehand in our DFT code, with r²SCAN.", "conduction_edge_at": "Γ", "valence_edge_at": "Γ"}, "cell": {"about": "One neutral dopant in a periodic cell with the undoped lattice, so the dopants form an ordered array, all of them substitutional, with no pairs, clusters or compensating defects. It doesn't show whether so much can be dissolved, or how much of it would be active in a real sample. In particular, one neutral dopant can't form a negative DX centre by taking another's electron.", "formula": "Al15N16Ge", "nearest_dopants_apart_ang": 6.2, "vectors_ang": [[3.107, -5.382, 0.0], [-6.214, 0.0, 0.0], [0.0, 0.0, -9.958]]}, "structure": {"method": "r²SCAN in VASP 6.6.1 (our patched build), on a k-mesh of 4×4×4, shifted off Γ, with our own optimiser. PBEsol first relaxed 6 starts with no symmetry in a cell of 72 atoms: the dopant on its site, with its neighbours moved out or in, with a bond broken in either of two ways, and shaken. r²SCAN then relaxed the lowest few there, each with the symmetry that it nearly had, and the best once more with no symmetry and a bond stretched. The lowest, and up to three others that might be lower at this concentration, were then relaxed in this cell. A form with less symmetry is taken only if it's lower by about 0.03 eV. In r²SCAN, a dopant whose valence differs from the replaced atom's began with a moment, and unless one is given lost it, or was lower without it. A hybrid's own relaxation, which wasn't run, might trap a carrier that this leaves free. On a k-mesh of 6×6×6, shifted off Γ, the best form's forces were large, so it was relaxed again there.", "site": "Al site, beside 4 N", "point_group": "3m", "keeps_the_site's_symmetry": true, "dopant's_move_ang": 0.02, "bonds_ang": ["N 1.977", "N 1.977", "N 1.977", "N 2.042"], "the_replaced_atom's_bonds_ang": ["N 1.888", "N 1.888", "N 1.888", "N 1.900"], "atoms_near_the_dopant_ang": ["Ge 0.000 0.000 0.000", "N 1.616 -0.933 -0.653", "N -1.616 -0.933 -0.653", "N 0.000 1.866 -0.653", "N 0.000 0.000 2.041", "N 0.000 0.000 -3.096", "Al 1.569 -0.906 2.513", "Al -1.569 -0.906 2.513", "Al 0.000 1.811 2.513"]}, "lattice_strain": {"method": "r²SCAN in VASP 6.6.1 (our patched build): the doped cell's stress, less the undoped cell's and corrected for the plane waves' cutoff and the forces left on its atoms, over the host's stiffness. This is the strain that would free the cell, to first order, averaged over the dopant's orientations. It includes the free carriers' own effect. The bands below are at the undoped lattice, and the gap's further change is the undoped host's under this strain, in r²SCAN.", "known_error": "Against measured lattices, for 17 dopants in Si, Ge, diamond, GaAs, GaSb and two oxides, the median error in the strain over the dopants' density was 0.25 Å³, or 9%, with every sign right, which passed our check. In those oxides, Nb's in SrTiO₃ was 1% too large, and Sn's in In₂O₃ 37% too small. It has no layered host.", "mean_linear_strain_percent": 0.611, "by_axis_percent": {"across c": 0.446, "along c": 0.94}, "linear_strain_over_the_dopants'_density_ang3": 2.03, "gap's_further_change_eV": -0.141}, "bands": {"method": "Each method is a self-consistent run in VASP 6.6.1 (our patched build) on the structure above, with a Gaussian smearing of 0.08 eV and no spin–orbit coupling. Our own script unfolds its orbitals by projecting them on the host's Bloch states. A doped cell's band edge is where most of the weight of the host's edge state has gone, so the dopant's own states may lie in the gap beyond it. Where the dopant splits degenerate states, an edge or valley is the mean of those that fold onto one k-point of the cell. Changes are from the same cell with no dopant, and an edge's own shift is against the mean potential at the cores of the host's atoms beyond the dopant's neighbours. A share on an atom is that of the weight within all the atoms' spheres. Carriers count as free where over half of their orbital (or 35%, if that gives a whole number of them) lies on the host's few states nearest the edge, or nearly all on its nearest dozen, and the edge itself holds some. Two filled orbitals that share one such state evenly count as one. The plane waves reach 430 eV, with the PAW files Al_GW, Ge_d_GW and N_GW. Levels are from the doped cell's valence edge, and their ranges are over the k-points that were run. The dopant's own are the states with over a quarter of their weight on it, within the energies that were looked at. For these levels, an edge that isn't well defined is taken as the undoped cell's, aligned by the potential at the cores, or, in a cell with no free carriers or partly filled band, as its lowest empty level, if that is higher.", "known_error": "Which of a dopant's carriers are bound, and its own levels, weren't checked against measurements, and one dopant in a cell can't be a mixture of charge states. Mo on 6.25% of In₂O₃'s In sites has no free electrons here in HSE06, though measured Mo-doped films have 2 to 5×10²⁰ cm⁻³. In our tests on F in ZnO and Al in Si, a cutoff of 620 eV with finer grids moved the meta-GGAs' change of gap, Fermi level and mass by at most 1%. For Al in 54 atoms of Si, a finer k-mesh moved HSE06's by 3%, 1% and under 1%. The array's shape matters. For 147 dopants in two shapes of cell, scaled to one concentration, r²SCAN's change of gap differed by a median of 0.012 eV (28% of it), and for one in ten by over 0.04 eV, or more than its own size.", "HSE06, a screened hybrid": {"k_mesh": "3×3×3, through Γ", "spin": "It was started with a moment, and the array's moments are all parallel. An edge's level is the two spins' mean.", "outcome": "The dopant mixes so strongly with the host's conduction band that its electrons are neither clearly free nor clearly bound, so they are given no number, Fermi level or mass.", "moment_bohr_magnetons": {"cell": 0.78, "in_the_dopant's_sphere": 0.2, "in_its_neighbours'": 0.34}, "undoped_gap_eV": 5.584, "conduction_edge": {"note": "It isn't well defined, since the dopant spreads its weight over levels that lie well apart.", "split_in_the_minority_spin_between": [{"shift_eV": -0.937, "weight_percent": 44}, {"shift_eV": 0.308, "weight_percent": 51}]}, "valence_edge": {"shift_eV": -0.06, "weight_kept_percent": 98, "on_the_dopant_percent": 1.0, "minority_spin_over_majority_eV": 0.056}, "conduction_band_at_the_level_that_one_electron_for_each_dopant_would_reach": {"slope_over_the_undoped_band's": 0.97, "at_each_pair_of_k_points": [0.92, 0.98, 1.0], "with_only_the_seven_nearest_put_down_to_the_array": 0.93, "with_the_array's_own_slowing": 0.78, "weight_kept_percent": 76, "on_the_dopant_percent": 26.0, "mostly_in_its_shell": "p", "on_the_replaced_atom_when_undoped_percent": 5.7}, "impurity_bands_in_the_gap": [{"spin": "majority", "range_at_its_few_k_points_eV": [3.8, 5.5], "on_the_dopant_percent": 37, "on_its_neighbours_percent": 49, "can_hold_electrons": 1}], "dopant's_own_levels": [{"shell": "p", "spin": "majority", "range_at_its_few_k_points_eV": [6.08, 6.58], "on_the_dopant_percent": 28}], "energies_looked_at_eV": [-1.2, 9.1], "notes": ["Its k-mesh is too coarse to give a wide band's mean level or filling, and may part one such band into several entries."]}, "r²SCAN, a meta-GGA": {"k_mesh": "6×6×6, shifted off Γ", "spin": "It was started with a moment, and lost it.", "outcome": "The dopant mixes so strongly with the host's conduction band that its electrons are neither clearly free nor clearly bound, so they are given no number, Fermi level or mass.", "undoped_gap_eV": 4.882, "conduction_edge": {"note": "It isn't well defined, since the dopant spreads its weight over levels that lie well apart.", "split_between": [{"shift_eV": -1.209, "weight_percent": 38}, {"shift_eV": 0.291, "weight_percent": 57}]}, "valence_edge": {"shift_eV": -0.064, "weight_kept_percent": 98, "on_the_dopant_percent": 0.9}, "conduction_band_at_the_level_that_one_electron_for_each_dopant_would_reach": {"slope_over_the_undoped_band's": 1.01, "at_each_pair_of_k_points": [1.05, 1.01, 0.99], "with_only_the_seven_nearest_put_down_to_the_array": 0.97, "with_the_array's_own_slowing": 0.84, "weight_kept_percent": 83, "on_the_dopant_percent": 26.0, "mostly_in_its_shell": "p", "on_the_replaced_atom_when_undoped_percent": 5.7}, "impurity_bands_in_the_gap": [{"mean_eV": 4.76, "range_eV": [3.74, 5.33], "filled_percent": 50, "on_the_dopant_percent": 36, "on_its_neighbours_percent": 49, "can_hold_electrons": 2}], "energies_looked_at_eV": [-1.2, 8.4], "notes": ["It may also have a state with a moment, as another method does. Their energies weren't compared."]}, "TASK, a meta-GGA made for band gaps": {"k_mesh": "6×6×6, shifted off Γ", "spin": "It was started with a moment, and the array's moments are all parallel. An edge's level is the two spins' mean.", "outcome": "The dopant mixes so strongly with the host's conduction band that its electrons are neither clearly free nor clearly bound, so they are given no number, Fermi level or mass.", "moment_bohr_magnetons": {"cell": 0.61, "in_the_dopant's_sphere": 0.21, "in_its_neighbours'": 0.26}, "undoped_gap_eV": 5.876, "conduction_edge": {"note": "It isn't well defined, since the dopant spreads its weight over levels that lie well apart.", "split_in_the_minority_spin_between": [{"shift_eV": -1.366, "weight_percent": 35}, {"shift_eV": 0.302, "weight_percent": 58}]}, "valence_edge": {"shift_eV": -0.058, "weight_kept_percent": 98, "on_the_dopant_percent": 0.9, "minority_spin_over_majority_eV": 0.041}, "conduction_band_at_the_level_that_one_electron_for_each_dopant_would_reach": {"slope_over_the_undoped_band's": 1.01, "at_each_pair_of_k_points": [1.06, 1.0, 0.99], "with_only_the_seven_nearest_put_down_to_the_array": 0.95, "with_the_array's_own_slowing": 0.77, "weight_kept_percent": 77, "on_the_dopant_percent": 32.0, "mostly_in_its_shell": "p", "on_the_replaced_atom_when_undoped_percent": 5.7}, "impurity_bands_in_the_gap": [{"spin": "majority", "mean_eV": 4.98, "range_eV": [3.99, 5.53], "filled_percent": 80, "on_the_dopant_percent": 38, "on_its_neighbours_percent": 50, "can_hold_electrons": 1}, {"spin": "minority", "mean_eV": 5.62, "range_eV": [4.57, 6.23], "filled_percent": 20, "on_the_dopant_percent": 38, "on_its_neighbours_percent": 49, "can_hold_electrons": 1}], "dopant's_own_levels": [{"shell": "p", "lies": "in the conduction band", "spin": "majority", "mean_eV": 6.69, "range_eV": [6.12, 7.25], "filled_percent": 0, "on_the_dopant_percent": 31}], "energies_looked_at_eV": [-1.2, 9.4]}, "LAK, a meta-GGA made for gaps and bonding": {"k_mesh": "6×6×6, shifted off Γ", "spin": "It was started with a moment, and the array's moments are all parallel. An edge's level is the two spins' mean.", "outcome": "The dopant mixes so strongly with the host's conduction band that its electrons are neither clearly free nor clearly bound, so they are given no number, Fermi level or mass.", "moment_bohr_magnetons": {"cell": 0.61, "in_the_dopant's_sphere": 0.19, "in_its_neighbours'": 0.26}, "undoped_gap_eV": 5.365, "conduction_edge": {"note": "It isn't well defined, since the dopant spreads its weight over levels that lie well apart.", "split_in_the_minority_spin_between": [{"shift_eV": -1.025, "weight_percent": 41}, {"shift_eV": 0.307, "weight_percent": 54}]}, "valence_edge": {"shift_eV": -0.055, "weight_kept_percent": 98, "on_the_dopant_percent": 1.0, "minority_spin_over_majority_eV": 0.031}, "conduction_band_at_the_level_that_one_electron_for_each_dopant_would_reach": {"slope_over_the_undoped_band's": 1.01, "at_each_pair_of_k_points": [1.05, 1.0, 0.99], "with_only_the_seven_nearest_put_down_to_the_array": 0.96, "with_the_array's_own_slowing": 0.8, "weight_kept_percent": 79, "on_the_dopant_percent": 28.0, "mostly_in_its_shell": "p", "on_the_replaced_atom_when_undoped_percent": 5.7}, "impurity_bands_in_the_gap": [{"spin": "majority", "mean_eV": 4.75, "range_eV": [3.8, 5.27], "filled_percent": 81, "on_the_dopant_percent": 37, "on_its_neighbours_percent": 50, "can_hold_electrons": 1}], "dopant's_own_levels": [{"shell": "s", "lies": "in the gap", "spin": "majority", "mean_eV": 4.91, "range_eV": [4.61, 5.27], "filled_percent": 76, "on_the_dopant_percent": 36}, {"shell": "p", "lies": "in the conduction band", "spin": "majority", "mean_eV": 6.28, "range_eV": [5.74, 6.79], "filled_percent": 0, "on_the_dopant_percent": 30}], "energies_looked_at_eV": [-1.2, 8.9]}}, "run_times": ["PBEsol relaxation of a doped cell in VASP, 6 runs (72 atoms): 102 to 231 s each on 8 vCPUs (AMD EPYC, Intel Xeon).", "r²SCAN relaxation of a doped cell in VASP, 2 runs (72 atoms): 960 to 2,146 s each on 32 vCPUs (Intel Xeon).", "r²SCAN relaxation of a doped cell in VASP, 2 runs (32 atoms): 362 to 4,301 s each on 16 vCPUs (AMD EPYC).", "r²SCAN stress of the doped cell in VASP, 2 runs (32 atoms): 691 to 835 s each on 16 vCPUs (AMD EPYC, Intel Xeon).", "r²SCAN stress of the undoped cell in VASP (32 atoms): 405 s on 8 vCPUs (AMD EPYC).", "r²SCAN bands of the doped cell in VASP (32 atoms): 446 s on 16 vCPUs (AMD EPYC).", "r²SCAN bands of the undoped cell in VASP (32 atoms): 158 s on 16 vCPUs (Intel Xeon).", "TASK bands of the doped cell in VASP (32 atoms): 463 s on 16 vCPUs (Intel Xeon).", "TASK bands of the undoped cell in VASP (32 atoms): 138 s on 16 vCPUs (Intel Xeon).", "LAK bands of the doped cell in VASP (32 atoms): 393 s on 16 vCPUs (Intel Xeon).", "LAK bands of the undoped cell in VASP (32 atoms): 217 s on 16 vCPUs (Intel Xeon).", "HSE06 bands of the doped cell in VASP (32 atoms): 1,839 s on 32 vCPUs (AMD EPYC).", "HSE06 bands of the undoped cell in VASP (32 atoms): 1,044 s on 32 vCPUs (AMD EPYC)."]}